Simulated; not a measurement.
{"formula": "KGe2Te4", "space_group": "Cm", "property": "electric field gradients and quadrupole couplings", "method": {"name": "r²SCAN+rVV10", "program": "dft", "known_error": "In our tests on 74 crystals, 83 quadrupole couplings of various elements lay typically 10% from the measured ones, and within 25% four times in five, though small ones can be far off."}, "notes": ["The gradients are for atoms at rest. Vzz is the tensor's principal value of largest size. A coupling is the size of eQVzz/h, for the isotope's tabulated quadrupole moment Q (Stone, IAEA, INDC(NDS)-0833, 2021). A site's number counts its element's sites in the structure's order.", "Spin–orbit coupling is left out, which can move the gradients at and beside Te. In our tests it moved some heavy elements' by next to nothing, and Bi's in Bi₂Se₃ by over half.", "The remaining notes are on the crystal's structure and ground state.", "Without spin–orbit coupling, a narrow gap in r²SCAN+rVV10 of a compound of Sb, Te, Hg or Tl can be too wide as well as too narrow.", "With spin–orbit coupling a gap in r²SCAN+rVV10 is usually too narrow, so it needn't be nearer the real one than the gap without."], "caution": "Some of these results are doubtful; see the notes after them.", "structure": {"cell": {"a": 6.775, "b": 19.657, "c": 7.533, "beta": 95.33}, "sites": [["K", "4b", 0, 0.1594, 0], ["Ge", "2a", 0.3916, 0, 0.575], ["Ge", "2a", 0.4657, 0, 0.0768], ["Ge", "4b", 0.4706, 0.1891, 0.3949], ["Te", "2a", 0.1559, 0, 0.8224], ["Te", "2a", 0.1653, 0, 0.2857], ["Te", "4b", 0.005, 0.34, 0.0701], ["Te", "4b", 0.1095, 0.1924, 0.4995], ["Te", "4b", 0.1506, 0.4015, 0.6066]], "relaxed_in": "r²SCAN+rVV10", "starting_structure": "a guess, made by putting other elements into another crystal's structure, and relaxing or resizing it with learned potentials"}, "values": {"sites": {"K": {"Vzz_1e21_V_per_m2": -1.76, "asymmetry": 0.69, "Vzz_axis": "towards a neighbouring Te", "isotope": "39K", "quadrupole_coupling_size_MHz": 2.56, "highest_NQR_line_MHz": 1.38}, "Ge1": {"Vzz_1e21_V_per_m2": 2.3, "asymmetry": 0.9, "isotope": "73Ge", "quadrupole_coupling_size_MHz": 10.9, "highest_NQR_line_MHz": 1.69}, "Ge2": {"Vzz_1e21_V_per_m2": 10.4, "asymmetry": 0.45, "isotope": "73Ge", "quadrupole_coupling_size_MHz": 49.3, "highest_NQR_line_MHz": 8.09}, "Ge3": {"Vzz_1e21_V_per_m2": -5.33, "asymmetry": 0.28, "isotope": "73Ge", "quadrupole_coupling_size_MHz": 25.3, "highest_NQR_line_MHz": 4.19}, "Te1": {"Vzz_1e21_V_per_m2": -52.2, "asymmetry": 0.59}, "Te2": {"Vzz_1e21_V_per_m2": -54.9, "asymmetry": 0.7}, "Te3": {"Vzz_1e21_V_per_m2": 65.4, "asymmetry": 0.38}, "Te4": {"Vzz_1e21_V_per_m2": -62.5, "asymmetry": 0.42}, "Te5": {"Vzz_1e21_V_per_m2": -62.1, "asymmetry": 0.4}}}, "ground_state": {"method": "r²SCAN+rVV10", "program": "dft", "energy_above_hull_meV_per_atom": 20, "magnetic_order": "none"}, "notes_on_the_results": {"notes": ["Where the asymmetry is near 1, Vzz's sign and axis say little."]}, "run_times": {"this_property": ["r²SCAN+rVV10 single point with electric field gradients (14 atoms, 80 k-points): 38 s on 16 vCPUs (Intel Xeon)."]}}